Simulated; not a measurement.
{"formula": "Zr4RhSi", "space_group": "P4/mcc", "property": "relaxed structure and formation energy", "method": {"name": "r²SCAN", "program": "dft", "known_error": "On alloys and other crystals with few anions or none in our tests, it missed measured formation enthalpies by 0.05 eV per atom and volumes by 1.5% on average. Its competing phases and elements may have used any of our builds. Put on one zero, their energies agreed within 0.13 meV per atom in nine of ten, but about one magnetic run in fifty ended in another state."}, "notes": ["A learned potential took the relaxation's first steps, and DFT finished it. No distortion of lower symmetry was looked for, except any that an order of spins or orbitals brings, so the crystal may be unstable against one.", "The hull is built from a list of measured and predicted phases of these elements, in the same method. Most of those were relaxed by a learned potential and then loosely by DFT, which in a few left the potential's cell as it was.", "In our tests the cohesive energies of 22 transition metals missed by 0.4 eV per atom on average, and a compound carries its elements' errors in proportion.", "The states at the Fermi level are averaged over about 0.1 eV.", "The formation energy is relative to ω-Zr (lower in r²SCAN than its usual form), fcc Rh and diamond Si."], "structure": {"cell": {"a": 6.597, "c": 5.414}, "sites": [["Zr", "8m", 0.1606, 0.3387, 0], ["Rh", "2a", 0, 0, 0.25], ["Si", "2c", 0.5, 0.5, 0.25]], "relaxed_in": "r²SCAN", "before_relaxation": {"source": "a calculated one, made by putting other elements into a structure from the Materials Project or the Crystallography Open Database and relaxing it with the learned potential PET-OMat", "space_group": "P4/mcc", "cell": {"a": 6.658, "c": 5.361}, "sites": [["Zr", "8m", 0.16, 0.3398, 0], ["Rh", "2a", 0, 0, 0.25], ["Si", "2c", 0.5, 0.5, 0.25]]}}, "values": {"formation_energy_eV_per_atom": -0.666, "energy_above_hull_meV_per_atom": 43, "cohesive_energy_eV_per_atom": 6.14, "band_gap_eV": 0.0, "states_at_fermi_level_per_eV_per_atom": 0.89, "unenhanced_sommerfeld_coefficient_mJ_per_K2_per_mol_of_atoms": 2.1, "density_g_per_cm3": 6.99, "volume_Å3_per_atom": 19.64, "magnetic_order": "none", "dimensions_of_bonding": 3, "is_polar": false, "nearest_neighbours_Å": {"Rh–Rh": 2.71, "Si–Si": 2.71, "Zr–Rh": 2.82}, "neighbours": {"Zr": "2 Rh at 2.82 Å, 2 Si at 2.82 Å and 11 Zr at 3.00 to 3.51 Å", "Rh": "2 Rh at 2.71 Å and 8 Zr at 2.82 Å", "Si": "2 Si at 2.71 Å and 8 Zr at 2.82 Å"}, "lowest_mixture_of_other_formulas": [{"formula": "Zr2Si", "space_group": "I4/mcm", "share_of_atoms": 0.5, "formation_energy_eV_per_atom": -0.827, "structure_is_from": "the Materials Project"}, {"formula": "Zr2Rh", "space_group": "I4/mmm", "share_of_atoms": 0.5, "formation_energy_eV_per_atom": -0.591, "structure_is_by_analogy": true}], "energy_above_that_mixture_meV_per_atom": 43}, "notes_on_the_results": {"notes": ["Another structure of this formula, one from Alexandria in space group I422, lies 16 meV per atom below the crystal. That structure has a formation energy of −0.681 eV per atom and 19.5 Å³ per atom, and is listed with 6 atoms in its primitive cell. On its own mesh of k-points, that structure's gap is zero in r²SCAN.", "The Zr₂Rh in the mixture lies 7 meV per atom below a measured form, which is in space group I4/mcm (COD 1524522).", "No lower state came from starting with parallel or opposed spins."]}, "run_times": {"relaxation_and_ground_state": ["The learned potential PET-MAD, first guess at the structure, which DFT may not use (12 atoms): 18 s on 4 vCPUs (Intel Xeon).", "r²SCAN single point, 16 runs: from 5 s (12 atoms, 128 k-points, light settings) to 71 s (12 atoms, 128 k-points, spin-polarised, light settings) on 4 vCPUs, summing to 8.2 min.", "r²SCAN single point, 2 runs (spin-polarised, light settings): 12 s (24 atoms, 64 k-points) and 12 s (12 atoms, 128 k-points) on 16 vCPUs (AMD EPYC).", "r²SCAN relaxation (12 atoms, 160 k-points, 5 steps): 40 s on 4 vCPUs (Intel Xeon Platinum 8488C).", "r²SCAN single point with band energies (12 atoms, 180 k-points, bands at 100 k-points): 29 s on 4 vCPUs (Intel Xeon 6975P-C).", "Together these used 45 vCPU-minutes."]}}